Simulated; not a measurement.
{"title": "W dissolved in Os", "series": ["Guests in Os, on the host's site", "W in elemental metals, on the host's site"], "method": "Plane-wave PAW DFT in our DFT code, in a neutral periodic cell of the ideal crystal, of fixed size, at 0 K, with no zero-point energy or spin–orbit coupling. The learned potential PET-OMat-S 1.0 proposed starting structures, and gives none of the values. r²SCAN relaxed them with quicker settings: a 3×3×2 k-mesh, a smearing of 0.2 eV, coarser grids, larger cores for a host's late metals, and plane waves that fade out around 390 eV. r²SCAN's energies are single points at those structures, on a 6×6×5 mesh (interpolated from a coarser one) with that cutoff at 570 eV and a search for lower electronic and magnetic states, and are extrapolated from a smearing of 0.1 eV to none. PBEsol, RPBE and optB86b-vdW gave single points on the coarse mesh, with spin only where r²SCAN has moments and with those structures stretched to each one's own lattice, and take r²SCAN's correction for the mesh.", "definitions": "A solution energy is that of putting one guest atom in the crystal, and is positive where that costs energy. The guest comes from body-centred cubic W. A removed host atom joins the host. A relaxation volume is by how much the defect would swell the crystal at a fixed shape (which the bulk modulus also assumes), from the cell's pressure. The strain energy is roughly what that swelling would take off the solution energy, and hasn't been taken off. A route's highest saddle includes the making of any vacancy, and so is its activation energy in equilibrium, along its easiest direction. Routes and sites that aren't listed aren't compared, and may be lower.", "known_errors": "These solution energies haven't been checked against measurements. In metals, solutes' activation energies by vacancies were on average 6% off the measured ones, and their differences 74%. That misses our mark for the differences. In tests, a final mesh 1.6 times as dense moved 9 solution energies by 0.03 eV on average (0.9% of their size, and 0.06 eV at most). Cells of twice the size moved 15 solution energies by 0.05 eV on average (1.4% of their size, and 0.19 eV at most). VASP in our DFT code's place moved 9 solution energies by 0.01 eV on average (0.3% of their size, and 0.03 eV at most).", "host": {"name": "Os", "structure": "hexagonal close-packed", "space_group": "P6_3/mmc (194)", "r²SCAN lattice constants, Å": [2.738, 2.738, 4.318], "r²SCAN bulk modulus, GPa": 427, "supercell": "96 sites, at least 10.95 Å from their images"}, "sites": {"on the Os site": {"solution energy, eV": {"r²SCAN": -0.31, "PBEsol": -0.32, "RPBE": -0.32, "optB86b-vdW": -0.36}, "agreement": "r²SCAN, PBEsol, RPBE and optB86b-vdW put it from -0.36 to -0.31 eV, a spread of 16% of r²SCAN's value.", "in r²SCAN": {"guest's nearest atoms' distances, Å": {"Os": [2.68, 2.68, 2.68, 2.69, 2.69, 2.69, 2.75, 2.75, 2.75, 2.75, 2.75, 2.75]}, "guest's Bader charge, e": 1.08, "guest's Bader volume, Å³": 12.0, "guest's moment, μB": 0.0, "relaxation volume, Å³": 1.7, "those distances in the perfect crystal, Å": {"Os": [2.68, 2.68, 2.68, 2.68, 2.68, 2.68, 2.74, 2.74, 2.74, 2.74, 2.74, 2.74]}, "guest's distance from the site, Å": 0.0, "largest move of a host atom, Å": 0.01, "strain energy of the fixed cell, eV": 0.0, "atoms around the guest (x y z from it, Å)": "Os 1.38 -0.79 2.16; Os -1.38 -0.79 2.16; Os 1.38 -0.79 -2.16; Os -1.38 -0.80 -2.16; Os 0.00 1.59 -2.16; Os 0.00 1.59 2.16; Os 1.37 -2.39 0.00; Os 2.75 0.01 0.00; Os -1.38 2.38 0.00; Os 1.38 2.38 0.00; Os -1.37 -2.39 0.00; Os -2.75 0.01 0.00"}}}, "compared": {"each route's highest saddle over the guest on its lowest site, eV": {"by vacancies": {"r²SCAN": 6.5, "PBEsol": 6.74, "RPBE": 6.07, "optB86b-vdW": 6.41}}}, "run_times": ["r²SCAN relaxation of the perfect supercell, in our DFT code (96 atoms): 90 s on 16 vCPUs (AMD EPYC).", "r²SCAN single points at the full cutoff, on the fine mesh with a search for lower electronic states, and on the coarse mesh, in our DFT code, 2 runs (96 atoms): 1,762 to 2,859 s each on 16 vCPUs (AMD EPYC).", "single points in PBEsol, RPBE, optB86b-vdW, in our DFT code, 2 runs (96 atoms): 238 to 425 s each on 8 vCPUs (AMD EPYC).", "relaxations of a reference crystal or molecule in each functional, in our DFT code, 4 runs (1 to 2 atoms): 9 to 20 s each on 8 vCPUs (AMD EPYC).", "a search for single sites' forms with the learned potential PET-OMat-S 1.0, which only proposes structures (96 atoms): 41 s on 4 vCPUs (AMD EPYC).", "r²SCAN relaxations of one site, in our DFT code (96 atoms): 442 s on 8 vCPUs (AMD EPYC)."]}